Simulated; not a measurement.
{"step": "SiCH3* → CH3* + Si*", "face": "W(110)", "about": "Part of a network of reactions for the thermal atomic layer deposition of W on itself. The slab was cut from the crystal at rev-vdW-DF2's lattice (a = 3.172 Å), and is 6.7 Å thick, with its lowest 50% of atoms held. In rev-vdW-DF2's tests of this slab with Cl, CO and an adatom, a finer k-mesh than the energies' moved an energy of adsorption by up to 0.04 eV (2.1%), a wider cell (where the site was the same) by 0.010 eV (0.5%), and more held layers by 0.02 eV (0.8%), where the percentages are of those energies' mean size.", "method": "Plane-wave PAW DFT in our DFT code. rev-vdW-DF2 made the structures and vibrations, from starts that learned potentials proposed, and r²SCAN+rVV10, optB88-vdW and RPBE are single points on those structures. optB88-vdW is close kin to rev-vdW-DF2, so their agreement shows little, and RPBE has no dispersion, so it binds large fragments too weakly. A star marks what is adsorbed. Each fragment is alone in its cell on a clean face, where a film that grows is crowded and rough. Energies are electronic, with no zero-point energy unless they say so. The slab is W64, with its lowest 32 atoms held, in a cell of 1.14 nm² by 25 Å, with a dipole correction. Its k-mesh is 3×3 for structures and 3×3 for energies, which are extrapolated from a Gaussian smearing of 0.2 eV. Each energy had a search for lower electronic states. rev-vdW-DF2's also tested for a magnet, and the other methods have spin only where it found one. Wavenumbers are with the slab held still, so by the reduced mass the stretch of a bond to one of its atoms is too low, by up to about half where that atom is much the lighter. Reactants and products are each at their lowest found, and apart, from runs that aren't among those timed here. Atoms count as bonded within 1.22 times the sum of their covalent radii plus 0.1 Å, and hollows of different stacking aren't told apart.", "search": "The learned potential PET-MAD began 18 scans and 40 guesses with the bonds half made, and refined the lowest, which it also tried at 24 other places. Another learned potential climbed from 32 copies of the lowest tops. DFT tried 4 of the lowest paths, and a lower one may exist. Moves between sites and conformers are taken to be faster than the step. One calculator jumped between all these structures, which is the likely cause of any warning on its trajectory's energy.", "known_errors": ["Against 15 barriers of small molecules on Ru, Rh, Ir and NiAl, derived from measurements (three are those of functionals that match molecular beams, one of them RPBE), the mean absolute error was 0.41 eV (46% of the mean size) in rev-vdW-DF2, 0.50 (55%) in r²SCAN+rVV10, 0.35 (39%) in optB88-vdW and 0.16 (18%) in RPBE. On average rev-vdW-DF2 put the 7 from the gas 0.56 eV (77%) too low, the 5 splittings on the surface 0.29 eV (31%) too low and the 3 recombinations 0.28 eV (22%) too high. In rev-vdW-DF2, 29 differences between them of over 0.2 eV (0.87 on average) were 58% off, and 86% had the right sign. So rev-vdW-DF2 missed our pass mark (0.2 eV and 25%, with differences under 50% off and 85% right in sign). RPBE met it. Trends between faces are barely tested. No measured case had a halogen, a precursor or a large ligand, or was on Mo or a silicide.", "A random 162 steps were searched again on PET-MAD alone, about three times as hard and from another seed. In rev-vdW-DF2 its top was over 0.1 eV lower (about 14% of a typical barrier) in 24, and that much higher in 11. Only 10 of the lower ones were converged saddles that lead to the products, and those were at most 0.5 eV lower.", "As a test of the program alone, VASP made r²SCAN+rVV10 single points on the same structures for 1099 steps of smaller fragments without spin. Its barriers differed from our DFT code's by a mean 0.004 eV (0.6% of their mean size), and by at most 0.03."], "outcome": "The top is a saddle that was converged on DFT's forces, with a negative curvature along its mode. DFT relaxations from its two sides gave the structures before and after it. Those could stop at 0.05 eV/Å, so either may be a shelf and no true minimum.", "top_above_the_reactants_eV": {"rev-vdW-DF2": 1.18, "r²SCAN+rVV10": 1.29, "optB88-vdW": 1.21, "RPBE": 1.41, "range": "0.23 eV, 18% of their mean size (0.11 eV without RPBE)"}, "reaction_energy_eV": {"rev-vdW-DF2": 0.0, "r²SCAN+rVV10": -0.08, "optB88-vdW": 0.1, "RPBE": 0.36, "range": "0.44 eV, 326% of their mean size (0.18 eV without RPBE)", "signs": "differ"}, "rates": {"about": "By transition-state theory, at kT/h over the highest in free energy of the top and the two sides, with no tunnelling, diffusion or count of equivalent paths. Where two fragments meet, a constant is per site, and is to be multiplied by both coverages. The adsorbate's atoms vibrate harmonically on a rigid slab, with imaginary modes and those under 50 cm⁻¹ raised to that, which understates the entropy of what is loosely bound.", "°C": [200, 300, 400], "forward": {"rev-vdW-DF2_zero_point_change_to_the_top_eV": -0.07, "rev-vdW-DF2_prefactor_over_the_top_at_300_°C_per_s": "8.4e+11", "log10_rate_constant_per_s": {"rev-vdW-DF2": [0.1, 2.2, 3.6], "r²SCAN+rVV10": [-1.1, 1.2, 2.8], "optB88-vdW": [-0.3, 1.9, 3.4], "RPBE": [-2.4, 0.1, 1.9], "range": [2.5, 2.1, 1.7], "range_without_RPBE": [1.2, 1.0, 0.8]}}, "backward": {"rev-vdW-DF2_zero_point_change_to_the_top_eV": 0.0, "rev-vdW-DF2_prefactor_over_the_top_at_300_°C_per_s": "1.6e+13", "log10_rate_constant_per_s": {"rev-vdW-DF2": [0.6, 2.8, 4.4], "r²SCAN+rVV10": [-1.4, 1.2, 3.0], "optB88-vdW": [1.3, 3.4, 4.9], "RPBE": [1.9, 3.9, 5.3], "range": [3.3, 2.7, 2.3], "range_without_RPBE": [2.7, 2.2, 1.9]}}}, "in_rev-vdW-DF2": {"apart": {"SiCH3*": "Si to 4 W", "CH3*": "C to 3 W", "Si*": "Si to 4 W"}, "along_the_path": {"before": {"eV_against_the_top_on_the_structures_mesh": -1.18, "parting_C1–Si5_Å": 1.88, "bonded": "Si to 4 W"}, "top": {"eV_against_the_top_on_the_structures_mesh": 0.0, "parting_C1–Si5_Å": 2.31, "bonded": "C to 1 W; Si to 4 W"}, "after": {"eV_against_the_top_on_the_structures_mesh": -1.16, "parting_C1–Si5_Å": 3.86, "bonded": "C to 3 W; Si to 4 W"}}, "at_the_top": {"bonds_to_the_slab_Å": {"C1–W(s)": [2.34], "Si5–W(s)": [2.47, 2.47, 2.6, 3.04]}, "own_bonds_Å": {"C1–H2": 1.12, "C1–H3": 1.1, "C1–H4": 1.1, "C1–Si5": 2.31}, "bader_charge_e": -0.44, "bader_charges_e": {"C1": -0.48, "H2": -0.01, "H3": 0.02, "H4": 0.02, "Si5": 0.01}, "work_function_eV": {"clean": 5.02, "with_it": 4.76}, "d_band_centre_of_the_bonded_atoms_when_clean_eV": 0.0, "largest_move_of_a_slab_atom_Å": 0.15, "wavenumbers_cm-1": "164i 126 156 190 261 325 351 500 591 1178 1336 1340 2720 2915 3002", "structure_Å": "C1 0.00 0.00 2.48; H2 -0.61 0.43 3.32; H3 -0.05 -1.08 2.68; H4 1.00 0.41 2.68; Si5 -1.80 1.27 1.81; W(s) -0.16 0.11 0.15; W(s) -2.96 0.05 0.00; W(s) -3.82 2.70 0.04; W(s) -1.04 2.78 0.00"}}, "run_times": ["a search for a fragment's poses with the learned potential PET-MAD (69 atoms): 109 s on 16 vCPUs (Intel Xeon).", "a search for a step's saddles with the learned potential PET-MAD (69 atoms): 338 s on 16 vCPUs (AMD EPYC).", "rev-vdW-DF2 search for a saddle and its ends in our DFT code, with the learned potential PET-MAD choosing the steps, 2 runs (69 atoms): 1,068 to 2,465 s each on 16 vCPUs (AMD EPYC, Intel Xeon).", "rev-vdW-DF2 relaxation of a slab in our DFT code (64 atoms): 78 s on 16 vCPUs (Intel Xeon).", "rev-vdW-DF2 single point on a slab in our DFT code, with a search for lower electronic states, 3 runs (64 to 69 atoms): 122 to 439 s each on 16 vCPUs (AMD EPYC, Intel Xeon).", "r²SCAN+rVV10 single point on a slab in our DFT code, with a search for lower electronic states, 2 runs (64 to 69 atoms): 151 to 218 s each on 16 vCPUs (AMD EPYC).", "optB88-vdW single point on a slab in our DFT code, with a search for lower electronic states, 2 runs (64 to 69 atoms): 45 to 252 s each on 16 vCPUs (AMD EPYC, Intel Xeon).", "RPBE single point on a slab in our DFT code, with a search for lower electronic states, 2 runs (64 to 69 atoms): 29 to 65 s each on 16 vCPUs (AMD EPYC).", "searches for saddles and their ends with a learned potential, and not DFT (69 atoms): 16 s on one shared H100.", "rev-vdW-DF2 force constants of an adsorbate by finite differences in our DFT code (69 atoms): 1,113 s on 16 vCPUs (AMD EPYC)."]}